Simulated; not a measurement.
{"material": "P4/mmm TiAl(001) on P-3m1 PtTe₂(0001)", "family": "joints between two conductors", "design": {"substrate": "PtTe2", "film": "TiAl", "fit": 1}, "method": "One abrupt interface between two stoichiometric slabs in vacuum, at 0 K, with the film strained to the substrate. Indices are on the axes of each space group's standard setting. Each crystal was relaxed beforehand in r²SCAN+rVV10 in VASP. The learned potential PET-MAD ranked its faces and endings, and with D3 chose the arrangement, and but for magnetic metals and some other magnets set the film's thinning and inner displacements and each slab's far face, which DFT holds as they are. r²SCAN+rVV10 in our DFT code (PAW, 480 eV, dipole correction) relaxed up to 6 Å on each side of the interface, and the same atoms of each slab alone, for up to three pairs of endings. The values are those of the pair with the highest work of separation less the cost of its two cuts, which is the potential's less what the bare slabs gain in DFT.", "check_against_measurements": {"summary": "The works were compared with published values for 30 pairs. The 6 pairs of solid elements, whose values rest on estimated surface energies, were 0.27 J/m² off (root mean square), but the 24 of a metal on a carbide, nitride or boride, mostly measured as liquid drops and then raised by 28% (the median by which the solid metals' calculated surface energies exceed their liquids' measured surface tensions), were 1.3 J/m² too high on average, and their differences hardly beat predicting none (1.15 against 1.26 J/m²). The work functions of 41 faces, nearly all of elements, were 0.31 eV off, and 0.11 eV too low on average. Works between other compounds, and the distance, are unchecked. About a fifth of the library was added after this comparison: most of its magnets, ordered alloys and semimetals, every crystal of over 24 atoms, and those with Pr, Nd or a noble gas.", "properties": {"work of separation": {"bar": "missed, with an error in a change of 1.18 J/m², against a bar of 0.45 and 1.44 for predicting no change", "least_change_taken_as_resolved": "1.45 J/m²"}, "contact potential": {"bar": "missed, with an error in a change of 0.41 eV, against a bar of 0.30 and 0.82 for predicting no change", "least_change_taken_as_resolved": "0.45 eV"}}}, "warnings": ["Nothing tests how far the two crystals would react in time, or whether this interface could be grown. Other faces, endings or oxygen contents can give very different values."], "substrate": {"formula": "PtTe2", "space_group": "P-3m1", "lattice_lengths_A": [4.042, 4.042, 5.304], "face": "(0001)", "cells_in_the_ending": 1, "outer_planes_before_relaxing": "Te, Pt at 1.4 Å, Te at 2.7 Å", "on_the_relaxed_bare_face": "each element's outermost atom lies at a depth of 0.0 Å for Te and 1.4 Å for Pt", "bare_work_function_eV": 4.48}, "film": {"formula": "TiAl", "space_group": "P4/mmm", "lattice_lengths_A": [2.806, 2.806, 4.061], "face": "(001)", "cells_in_the_ending": 1, "outer_planes_before_relaxing": "Ti, Al at 2.0 Å", "on_the_relaxed_bare_face": "each element's outermost atom lies at a depth of 0.0 Å for Ti and 1.9 Å for Al", "note": "The lattice lengths are the unstrained crystal's, and the bare levels the strained film's.", "bare_work_function_eV": 4.7}, "fit": "9 cells of TiAl(001) on 5 of PtTe₂(0001), with [110] along [11-20], in 70.8 Å² and 99 atoms; the film is strained by +1.9% and −2.0% in the plane and +0.2% along its normal", "values": {"work_of_separation_J_per_m2": 2.4, "shortest_distance_across_A": 2.63, "contact_potential_eV": 0.21}, "standard_errors": {}, "definitions": {"work_of_separation_J_per_m2": "The energy to part the interface into two relaxed slabs, with the film still strained.", "shortest_distance_across_A": "The shortest distance between an atom of the substrate and one of the film.", "contact_potential_eV": "The film's work function less the substrate's, on the bare faces that join."}, "search": ["the learned potential PET-MAD, with D3's dispersion, relaxed 32 placings of 2 pairs of endings, and has a work of separation of 2.56 J/m² for this one", "PtTe₂ ends, before relaxing and in one cell of its face, in Te, Pt at 1.4 Å, Te at 2.7 Å", "TiAl ends, before relaxing and in one cell of its face, in Ti, Al at 2.0 Å"], "other_endings": ["in the same DFT with TiAl ending in Al, Ti at 2.0 Å, which ranks 1.21 J/m² behind: contact potential −0.32 eV and work of separation 1.22 J/m², with a bare work function of 4.16 eV for TiAl and Al–Te nearest across (its joined cell's furthest atom, of Te, moved 0.22 Å)"], "bonding": "shortest distance across 2.63 Å (Ti–Te, the film's atom first); contacts within 1.17 times their covalent radii and 0.7 Å of both atoms' shortest: Ti–Te 24.0 per nm² at 2.63–3.31 Å, Ti–Pt 2.8 per nm² at 3.34–3.40 Å", "structure": {"cell_A": [[4.042, 0.0, 0.0], [-2.021, 17.504, 0.0], [0.0, 0.0, 40.32]], "symbols": "Te Pt Te Te Pt Te Te Pt Te Te Pt Te Te Pt Te Te Pt Te Te Pt Te Te Pt Te Te Pt Te Te Pt Te Te Pt Te Te Pt Te Te Pt Te Te Pt Te Te Pt Te Al Ti Al Ti Al Ti Al Ti Al Ti Al Ti Al Ti Al Ti Al Ti Al Ti Al Ti Al Ti Al Ti Al Ti Al Ti Al Ti Al Ti Al Ti Al Ti Al Ti Al Ti Al Ti Al Ti Al Ti Al Ti Al Ti Al Ti", "substrate_atoms": 45, "positions_from_the_learned_potential_A": [[2.02, 1.16, 7.32], [2.02, 17.5, 8.7], [-0.0, 2.33, 10.06], [2.02, 1.17, 12.71], [0.0, 0.0, 14.07], [-0.0, 2.33, 15.43], [2.02, 1.2, 17.87], [0.0, 0.01, 19.18], [0.0, 2.3, 20.7], [-0.0, 4.66, 7.32], [2.02, 3.5, 8.7], [2.02, 5.83, 10.06], [-0.0, 4.67, 12.71], [2.02, 3.5, 14.07], [2.02, 5.83, 15.43], [0.0, 4.68, 17.97], [2.02, 3.49, 19.34], [2.03, 5.73, 20.95], [2.02, 8.16, 7.32], [-0.0, 7.0, 8.7], [-0.0, 9.33, 10.06], [2.02, 8.17, 12.71], [-0.0, 7.0, 14.07], [-0.0, 9.34, 15.43], [2.03, 8.17, 17.99], [0.01, 7.01, 19.31], [0.01, 9.35, 20.73], [-0.0, 11.67, 7.32], [2.02, 10.5, 8.7], [2.02, 12.83, 10.06], [-0.0, 11.67, 12.71], [2.02, 10.5, 14.07], [2.02, 12.84, 15.43], [0.01, 11.7, 17.99], [2.03, 10.53, 19.35], [2.03, 12.92, 20.92], [2.02, 15.17, 7.32], [-0.0, 14.0, 8.7], [-0.0, 16.33, 10.06], [2.02, 15.17, 12.71], [-0.0, 14.0, 14.07], [-0.0, 16.34, 15.43], [2.03, 15.16, 17.9], [0.01, 14.03, 19.31], [0.0, 16.35, 20.69], [0.01, 11.21, 33.0], [2.03, 11.21, 31.08], [0.01, 11.21, 29.04], [2.03, 11.25, 27.05], [0.01, 11.28, 25.0], [2.03, 11.05, 22.92], [0.01, 15.1, 33.0], [2.03, 15.1, 31.08], [0.01, 15.1, 29.04], [2.03, 15.08, 27.03], [0.01, 15.03, 24.98], [2.03, 15.19, 22.95], [2.03, 13.16, 33.0], [0.01, 13.15, 31.08], [2.03, 13.16, 29.04], [0.01, 13.16, 27.03], [2.03, 13.15, 24.93], [0.01, 13.14, 22.9], [2.03, 1.49, 33.0], [0.01, 1.49, 31.08], [2.03, 1.49, 29.04], [0.01, 1.52, 26.99], [2.03, 1.58, 25.02], [0.01, 1.43, 23.17], [2.03, 17.05, 33.0], [0.01, 17.04, 31.08], [2.03, 17.05, 29.04], [0.01, 17.04, 27.0], [2.03, 17.0, 25.06], [0.01, 17.06, 23.21], [2.03, 5.38, 33.0], [0.01, 5.38, 31.08], [2.03, 5.38, 29.04], [0.01, 5.34, 27.03], [2.03, 5.32, 24.96], [0.01, 5.47, 22.96], [0.01, 3.43, 33.0], [2.03, 3.43, 31.08], [0.01, 3.43, 29.04], [2.03, 3.44, 27.06], [0.01, 3.48, 24.94], [2.03, 3.38, 22.73], [2.03, 9.27, 33.0], [0.01, 9.26, 31.08], [2.03, 9.27, 29.04], [0.01, 9.28, 27.02], [2.03, 9.3, 25.11], [0.01, 9.22, 23.32], [0.01, 7.32, 33.0], [2.03, 7.32, 31.08], [0.01, 7.32, 29.04], [2.03, 7.29, 27.03], [0.01, 7.25, 25.08], [2.03, 7.42, 23.15]], "relaxed_positions_A": [[2.02, 1.16, 7.32], [2.02, 17.5, 8.7], [-0.0, 2.33, 10.06], [2.02, 1.17, 12.71], [0.0, 0.0, 14.07], [0.0, 2.33, 15.43], [2.02, 1.22, 17.83], [-0.0, 0.04, 19.13], [0.0, 2.3, 20.67], [-0.0, 4.66, 7.32], [2.02, 3.5, 8.7], [2.02, 5.83, 10.06], [0.0, 4.67, 12.71], [2.02, 3.5, 14.07], [2.02, 5.83, 15.43], [0.0, 4.72, 17.96], [2.02, 3.52, 19.29], [2.04, 5.76, 20.98], [2.02, 8.16, 7.32], [-0.0, 7.0, 8.7], [-0.0, 9.33, 10.06], [2.02, 8.17, 12.71], [0.0, 7.0, 14.07], [0.0, 9.34, 15.43], [2.01, 8.22, 17.92], [-0.01, 7.06, 19.2], [0.0, 9.35, 20.73], [-0.0, 11.67, 7.32], [2.02, 10.5, 8.7], [2.02, 12.83, 10.06], [0.0, 11.67, 12.71], [2.02, 10.5, 14.07], [2.02, 12.84, 15.43], [-0.0, 11.71, 17.97], [2.02, 10.57, 19.35], [2.03, 13.03, 20.92], [2.02, 15.17, 7.32], [-0.0, 14.0, 8.7], [-0.0, 16.33, 10.06], [2.02, 15.17, 12.71], [0.0, 14.0, 14.07], [0.0, 16.34, 15.43], [2.02, 15.2, 17.86], [0.0, 14.05, 19.21], [-0.0, 16.35, 20.68], [0.01, 11.18, 33.04], [2.03, 11.18, 31.12], [0.01, 11.18, 29.08], [2.03, 11.22, 27.13], [0.01, 11.24, 25.01], [2.03, 10.89, 22.67], [0.01, 15.07, 33.04], [2.03, 15.07, 31.12], [0.01, 15.07, 29.08], [2.03, 15.04, 27.04], [0.01, 14.99, 24.99], [2.03, 15.14, 23.0], [2.03, 13.13, 33.04], [0.01, 13.13, 31.12], [2.03, 13.13, 29.08], [0.01, 13.11, 27.03], [2.03, 13.08, 24.93], [0.01, 13.06, 22.93], [2.03, 1.46, 33.04], [0.01, 1.46, 31.12], [2.03, 1.46, 29.08], [0.01, 1.5, 27.01], [2.03, 1.57, 25.04], [0.01, 1.44, 23.19], [2.03, 17.02, 33.04], [0.01, 17.02, 31.12], [2.03, 17.02, 29.08], [0.01, 17.01, 27.0], [2.03, 16.98, 25.07], [0.01, 17.04, 23.26], [2.03, 5.35, 33.04], [0.01, 5.35, 31.12], [2.03, 5.35, 29.08], [0.01, 5.31, 27.05], [2.03, 5.28, 24.99], [0.01, 5.4, 23.0], [0.01, 3.4, 33.04], [2.03, 3.4, 31.12], [0.01, 3.4, 29.08], [2.03, 3.41, 27.13], [0.01, 3.44, 24.98], [2.03, 3.36, 22.68], [2.03, 9.24, 33.04], [0.01, 9.24, 31.12], [2.03, 9.24, 29.08], [0.01, 9.27, 27.02], [2.03, 9.32, 25.11], [0.01, 9.19, 23.36], [0.01, 7.29, 33.04], [2.03, 7.29, 31.12], [0.01, 7.29, 29.08], [2.03, 7.27, 27.04], [0.01, 7.21, 25.1], [2.03, 7.39, 23.23]], "largest_force_eV_per_A": 0.065}, "run_times": ["structure search with the learned potential PET-MAD and D3 (99 atoms): 139 s on 16 vCPUs (AMD EPYC).", "r²SCAN+rVV10 relaxation of a slab in our DFT code, 5 runs (45 to 99 atoms): 71 to 392 s each on 16 vCPUs (AMD EPYC).", "r²SCAN+rVV10 single point of a slab in our DFT code, 5 runs (45 to 99 atoms): 30 to 231 s each on 16 vCPUs (AMD EPYC, Intel Xeon)."]}